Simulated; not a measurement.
{"series": "Cl atoms in place of O in amorphous In–Ga–Zn oxides in which Zn is 1/3 of the cations", "what_changes": "how much of the rest is Ga, in place of In, and the rate of cooling where the members' names differ in it", "about": "These values are gathered from the members' own records, and the series may have further members that aren't given here. A pair of members is compared in the methods that have both. The methods disagree on it if two put it in opposite orders, each by more than any stated margin, and it's otherwise too close to tell if one is within that margin. Signs are counted likewise. A percentage is null where the mean size is within the margin. Agreement between methods doesn't show that they're right.", "quantities": [{"quantity": "the mean over sites of the barrier of the lowest hop found at charge +1 (Cl moves to another place), in eV", "methods_and_checks": ["Plane-wave PAW DFT in our DFT code, in periodic amorphous cells of about 72 metal atoms that a learned potential quenched and r²SCAN relaxed. r²SCAN found the structures, and the hybrids are single points there. DD-PBE0 has 1/ε∞ of exact exchange, and HISS is a double range-separated hybrid. Each site is an O that was chosen at random, apart from its cell's others. \"HSE06, relaxed\" is no single point, but has each structure converged again in HSE06. At each charge DFT relaxed starting structures about the site. Where a first round of those gave a form of the wanted sort, with an even number of electrons, a learned potential proposed more. The lowest form of that sort was taken, which needn't be the lowest in the cell. Where hops were searched, it then settled, step by step, into any lower minimum that it reaches with its charge kept, either over less than 0.2 eV or, if that minimum is no hop away, by a way no higher than its lowest hop. The film wasn't annealed about it. At +1 it's the ion Cl⁻ at the chosen O's site, or within 2.5 Å of it. At −1, r²SCAN searched for a form that traps two further electrons on metals, of which one lies within 4.2 Å of that site or of the ion. Where there is none, or the level (+1/−1) lies over the conduction edge, it's a shallow donor as far as this search shows, and any such trap is at most metastable. Its starts had the ion at or beside its site, so that form and level are for an ion that has had no time to diffuse away. Parting into a neutral vacancy and a distant ion is often lower, and is estimated apart, where both were calculated. That adds the vacancy's formation energy to that of the added ion that is its cell's lowest in r²SCAN, with no interaction or barrier. Charge 0 wasn't searched, since all three traps of one electron that we tested gave it to the band in a larger cell. A hop moves the defect by over 1.5 Å, or changes which anions are bonded to each other. It keeps its charge all the way, and in r²SCAN has a barrier back of at least 0.15 eV. Ways on which the charge leaves for a band weren't aimed at, and don't count. A move of under 2.5 Å counts only if the ion both loses a metal and gains one. Changing places with an O was hardly searched. A hop may only cross the void that it's in, and leaving that can take several times as much, so the lowest doesn't show how mobile it is. Its hops were aimed at places between the film's atoms. Most leave its own site vacant, though an O may move in. Those by way of a second vacancy, which may be far lower, weren't searched. A hop's barrier is r²SCAN's highest saddle over the start, with no zero-point energy or correction for images. Where it has several, those within 0.1 eV of that one were tested too, and some lower ones, as where its prefactor is large. Its rate adds the waiting time over any of them that lengthens the wait by a quarter or more in some method. An untested one may still be the slowest. A rate is along that one way, and counts no time in any minimum but the start. A hop's end may fall further. A single hop may be undone, so these aren't the activation energies of diffusion. A hop is a site's lowest of its sort in r²SCAN, even where the defect would sooner ionise. A site has no value where none of that sort was converged, and may have none where its search suggests a lower one, so those that have one needn't be typical. Nor has it one in a method in which the hop is shallow, with a filled level at its start or a counted saddle over the conduction edge or within 0.3 eV of it. Of a site's hops that end with the same sort of bonds among anions, only the lowest counts, and none does where a lower way was left unjoined. Two sites that lead to one form and hop count once. The methods share their sites, so they can agree on a difference that is only the sites' scatter. At 14 sites of seven such defects in two compositions, r²SCAN's search was repeated with about twice the starts and paths. Two, of F and Cl in an O's place, found lower starts and hadn't ended. Of the others' 14 lowest barriers, eight stayed within 0.05 eV, and six fell, by 3 to 23%, so a lower hop is often missed. Converged again in cells four times as large, in r²SCAN at the lower cutoff, 13 barriers moved by 0.06 eV (root mean square; 4% of their mean), and one of them by about 20%. Another, which moves 26 atoms, didn't converge there. At the same structures, 94 r²SCAN barriers, none of them O₂'s, differed in VASP by 0.05 eV (root mean square; 4% of their mean), and the oxide ion's by 9%. Against the RPA at the same structures, 131 barriers of F, Cl, N₂ and the oxide ion differed by 8% in r²SCAN, 4% in HSE06, 5% in DD-PBE0 and 14% in HISS (root mean squares, over their mean of 1.3 eV). These defects' prefactors weren't tested, and nor was the harmonic approximation. We know of no measured barrier or rate that is surely this defect's, so these values are unchecked."], "members": [{"member": "In:Ga:Zn = 2:0:1, cooled at 30 K/ps", "note": "Over 4 of 8 sites, with a standard error of about 0.50. Those that have it needn't be typical.", "r²SCAN": 1.55, "HSE06": 1.58, "DD-PBE0": 1.58, "HISS": 1.7, "HSE06, relaxed": 1.57}, {"member": "In:Ga:Zn = 5:1:3, cooled at 10 K/ps", "note": "Over 6 of 6 sites, with a standard error of about 0.29.", "r²SCAN": 1.26, "HSE06": 1.26, "DD-PBE0": 1.26, "HISS": 1.26, "HSE06, relaxed": 1.27}, {"member": "In:Ga:Zn = 4:2:3, cooled at 10 K/ps", "note": "Over 5 of 6 sites, with a standard error of about 0.15.", "r²SCAN": 1.28, "HSE06": 1.35, "DD-PBE0": 1.36, "HSE06, relaxed": 1.35}, {"member": "In:Ga:Zn = 1:1:1, cooled at 10 K/ps", "note": "Over 12 of 16 sites, with a standard error of about 0.23. Those that have it needn't be typical.", "r²SCAN": 1.93, "HSE06": 1.99, "DD-PBE0": 2.01, "HISS": 2.12, "HSE06, relaxed": 2.0}, {"member": "In:Ga:Zn = 1:3:2, cooled at 10 K/ps", "note": "Over 7 of 8 sites, with a standard error of about 0.28.", "r²SCAN": 1.38, "HSE06": 1.44, "HISS": 1.55, "HSE06, relaxed": 1.44}, {"member": "In:Ga:Zn = 0:2:1, cooled at 10 K/ps", "note": "Over 8 of 8 sites, with a standard error of about 0.31.", "r²SCAN": 1.68, "DD-PBE0": 1.82, "HISS": 1.97}]}, {"quantity": "the mean over sites of log10 of the rate per second of the lowest hop found at charge +1 (Cl moves to another place), at 400 °C", "methods_and_checks": ["Plane-wave PAW DFT in our DFT code, in periodic amorphous cells of about 72 metal atoms that a learned potential quenched and r²SCAN relaxed. r²SCAN found the structures, and the hybrids are single points there. DD-PBE0 has 1/ε∞ of exact exchange, and HISS is a double range-separated hybrid. Each site is an O that was chosen at random, apart from its cell's others. \"HSE06, relaxed\" is no single point, but has each structure converged again in HSE06. At each charge DFT relaxed starting structures about the site. Where a first round of those gave a form of the wanted sort, with an even number of electrons, a learned potential proposed more. The lowest form of that sort was taken, which needn't be the lowest in the cell. Where hops were searched, it then settled, step by step, into any lower minimum that it reaches with its charge kept, either over less than 0.2 eV or, if that minimum is no hop away, by a way no higher than its lowest hop. The film wasn't annealed about it. At +1 it's the ion Cl⁻ at the chosen O's site, or within 2.5 Å of it. At −1, r²SCAN searched for a form that traps two further electrons on metals, of which one lies within 4.2 Å of that site or of the ion. Where there is none, or the level (+1/−1) lies over the conduction edge, it's a shallow donor as far as this search shows, and any such trap is at most metastable. Its starts had the ion at or beside its site, so that form and level are for an ion that has had no time to diffuse away. Parting into a neutral vacancy and a distant ion is often lower, and is estimated apart, where both were calculated. That adds the vacancy's formation energy to that of the added ion that is its cell's lowest in r²SCAN, with no interaction or barrier. Charge 0 wasn't searched, since all three traps of one electron that we tested gave it to the band in a larger cell. A hop moves the defect by over 1.5 Å, or changes which anions are bonded to each other. It keeps its charge all the way, and in r²SCAN has a barrier back of at least 0.15 eV. Ways on which the charge leaves for a band weren't aimed at, and don't count. A move of under 2.5 Å counts only if the ion both loses a metal and gains one. Changing places with an O was hardly searched. A hop may only cross the void that it's in, and leaving that can take several times as much, so the lowest doesn't show how mobile it is. Its hops were aimed at places between the film's atoms. Most leave its own site vacant, though an O may move in. Those by way of a second vacancy, which may be far lower, weren't searched. A hop's barrier is r²SCAN's highest saddle over the start, with no zero-point energy or correction for images. Where it has several, those within 0.1 eV of that one were tested too, and some lower ones, as where its prefactor is large. Its rate adds the waiting time over any of them that lengthens the wait by a quarter or more in some method. An untested one may still be the slowest. A rate is along that one way, and counts no time in any minimum but the start. A hop's end may fall further. A single hop may be undone, so these aren't the activation energies of diffusion. A hop is a site's lowest of its sort in r²SCAN, even where the defect would sooner ionise. A site has no value where none of that sort was converged, and may have none where its search suggests a lower one, so those that have one needn't be typical. Nor has it one in a method in which the hop is shallow, with a filled level at its start or a counted saddle over the conduction edge or within 0.3 eV of it. Of a site's hops that end with the same sort of bonds among anions, only the lowest counts, and none does where a lower way was left unjoined. Rates are from harmonic transition-state theory with quantum modes and no thermal expansion, times Skodje and Truhlar's tunnelling factor for a parabolic barrier. A prefactor is one saddle's rate divided by exp(−barrier/kT), so it includes the zero-point energy, which the barrier leaves out. Every method's rate has r²SCAN's prefactor, in which any other mode within 15 cm⁻¹ of zero counts as 15. Two sites that lead to one form and hop count once. The methods share their sites, so they can agree on a difference that is only the sites' scatter. At 14 sites of seven such defects in two compositions, r²SCAN's search was repeated with about twice the starts and paths. Two, of F and Cl in an O's place, found lower starts and hadn't ended. Of the others' 14 lowest barriers, eight stayed within 0.05 eV, and six fell, by 3 to 23%, so a lower hop is often missed. Converged again in cells four times as large, in r²SCAN at the lower cutoff, 13 barriers moved by 0.06 eV (root mean square; 4% of their mean), and one of them by about 20%. Another, which moves 26 atoms, didn't converge there. At the same structures, 94 r²SCAN barriers, none of them O₂'s, differed in VASP by 0.05 eV (root mean square; 4% of their mean), and the oxide ion's by 9%. Against the RPA at the same structures, 131 barriers of F, Cl, N₂ and the oxide ion differed by 8% in r²SCAN, 4% in HSE06, 5% in DD-PBE0 and 14% in HISS (root mean squares, over their mean of 1.3 eV). These defects' prefactors weren't tested, and nor was the harmonic approximation. We know of no measured barrier or rate that is surely this defect's, so these values are unchecked."], "members": [{"member": "In:Ga:Zn = 2:0:1, cooled at 30 K/ps", "note": "Over 4 of 8 sites, with a standard error of about 3.27. Those that have it needn't be typical.", "r²SCAN": 1.9, "HSE06": 1.7, "DD-PBE0": 1.7, "HISS": 0.7, "HSE06, relaxed": 1.7}, {"member": "In:Ga:Zn = 5:1:3, cooled at 10 K/ps", "note": "Over 6 of 6 sites, with a standard error of about 2.27.", "r²SCAN": 3.3, "HSE06": 3.3, "DD-PBE0": 3.3, "HISS": 3.3, "HSE06, relaxed": 3.2}, {"member": "In:Ga:Zn = 4:2:3, cooled at 10 K/ps", "note": "Over 5 of 6 sites, with a standard error of about 0.84.", "r²SCAN": 3.1, "HSE06": 2.7, "DD-PBE0": 2.6, "HISS": 1.9, "HSE06, relaxed": 2.6}, {"member": "In:Ga:Zn = 1:1:1, cooled at 10 K/ps", "note": "Over 11 of 16 sites, with a standard error of about 1.59. Those that have it needn't be typical.", "r²SCAN": -0.4, "HSE06": -0.8, "DD-PBE0": -1.0, "HISS": -1.8, "HSE06, relaxed": -0.8}, {"member": "In:Ga:Zn = 1:3:2, cooled at 10 K/ps", "note": "Over 7 of 8 sites, with a standard error of about 2.03.", "r²SCAN": 2.5, "HSE06": 2.2, "DD-PBE0": 2.1, "HISS": 1.5, "HSE06, relaxed": 2.2}, {"member": "In:Ga:Zn = 0:2:1, cooled at 10 K/ps", "note": "Over 8 of 8 sites, with a standard error of about 2.45.", "r²SCAN": 0.8, "HSE06": 0.2, "DD-PBE0": -0.3, "HISS": -1.4, "HSE06, relaxed": 0.2}], "agreement": {"margin": 4.62, "all methods": {"on_each_member's_sign": {"agree": 0, "disagree": 0, "too_close_to_tell": 6}, "on_each_pair's_order": {"agree": 0, "disagree": 0, "too_close_to_tell": 15}}, "HSE06 against r²SCAN": {"on_each_member's_sign": {"agree": 0, "disagree": 0, "too_close_to_tell": 6}, "on_each_pair's_order": {"agree": 0, "disagree": 0, "too_close_to_tell": 15}, "mean_difference": -0.317, "mean_absolute_difference_as_percent_of_the_mean_size": null, "mean_absolute_difference_in_changes_between_members_as_percent_of_their_mean_size": null}, "DD-PBE0 against r²SCAN": {"on_each_member's_sign": {"agree": 0, "disagree": 0, "too_close_to_tell": 6}, "on_each_pair's_order": {"agree": 0, "disagree": 0, "too_close_to_tell": 15}, "mean_difference": -0.467, "mean_absolute_difference_as_percent_of_the_mean_size": null, "mean_absolute_difference_in_changes_between_members_as_percent_of_their_mean_size": null}, "HISS against r²SCAN": {"on_each_member's_sign": {"agree": 0, "disagree": 0, "too_close_to_tell": 6}, "on_each_pair's_order": {"agree": 0, "disagree": 0, "too_close_to_tell": 15}, "mean_difference": -1.17, "mean_absolute_difference_as_percent_of_the_mean_size": null, "mean_absolute_difference_in_changes_between_members_as_percent_of_their_mean_size": null}, "HSE06, relaxed against r²SCAN": {"on_each_member's_sign": {"agree": 0, "disagree": 0, "too_close_to_tell": 6}, "on_each_pair's_order": {"agree": 0, "disagree": 0, "too_close_to_tell": 15}, "mean_difference": -0.35, "mean_absolute_difference_as_percent_of_the_mean_size": null, "mean_absolute_difference_in_changes_between_members_as_percent_of_their_mean_size": null}}}, {"quantity": "the mean over sites of the formation energy at charge +1, in eV", "methods_and_checks": ["Plane-wave PAW DFT in our DFT code, in periodic amorphous cells of about 72 metal atoms that a learned potential quenched and r²SCAN relaxed. r²SCAN found the structures, and the hybrids are single points there. DD-PBE0 has 1/ε∞ of exact exchange, and HISS is a double range-separated hybrid. Each site is an O that was chosen at random, apart from its cell's others. \"HSE06, relaxed\" is no single point, but has each structure converged again in HSE06. At each charge DFT relaxed starting structures about the site. Where a first round of those gave a form of the wanted sort, with an even number of electrons, a learned potential proposed more. The lowest form of that sort was taken, which needn't be the lowest in the cell. Where hops were searched, it then settled, step by step, into any lower minimum that it reaches with its charge kept, either over less than 0.2 eV or, if that minimum is no hop away, by a way no higher than its lowest hop. The film wasn't annealed about it. At +1 it's the ion Cl⁻ at the chosen O's site, or within 2.5 Å of it. At −1, r²SCAN searched for a form that traps two further electrons on metals, of which one lies within 4.2 Å of that site or of the ion. Where there is none, or the level (+1/−1) lies over the conduction edge, it's a shallow donor as far as this search shows, and any such trap is at most metastable. Its starts had the ion at or beside its site, so that form and level are for an ion that has had no time to diffuse away. Parting into a neutral vacancy and a distant ion is often lower, and is estimated apart, where both were calculated. That adds the vacancy's formation energy to that of the added ion that is its cell's lowest in r²SCAN, with no interaction or barrier. Charge 0 wasn't searched, since all three traps of one electron that we tested gave it to the band in a larger cell. A formation energy has the Fermi level at the same method's conduction edge, counts Cl from ½Cl₂ and O from ½O₂ at rest, and has Kumagai and Oba's correction for a charge's images. A level (q/q′) is the Fermi level at which those charges' lowest forms tie. Unless they say otherwise, levels are counted from the same method's conduction edge in the perfect cell, with its atoms at rest, so a positive one is in the band. The valence edge is that cell's highest filled level, and a level under it means that the holes would rather be in the band. Two charges' forms may lie at different places, and what is calculated from both then includes the energy of that move. A site that has no such form, as one that traps nothing, has no value. Two sites that lead to one form count once. The methods share their sites, so they can agree on a difference that is only the sites' scatter. At 30 sites of ten such defects in three compositions, r²SCAN's search was repeated with up to twice the starts and other random shakes. Of their 55 forms, 51 kept their energy within 0.05 eV. The other four differed by 0.3 to 0.5 eV (20 to 35% of r²SCAN's mean gap), two each way, so a search can miss a lower form. The two that fell were among the five traps beside F or Cl, so the level (+1/−1) may well be too high, there by 0.15 eV. In cells four times as large, relaxed again in r²SCAN at the lower cutoff and with no new search, 55 formation energies moved by 0.13 eV, and 39 levels by 0.12 (root mean squares; both about 9% of that gap). Those of charged added O, of two holes and of two trapped electrons moved by up to 0.5. At the same structures, 16 r²SCAN levels differed in VASP by 0.04 eV, and 47 formation energies by 0.08 (root mean squares; 3 and 6% of that gap). At 15 sites this defect's formation energy at +1 was higher there, by 0.13 eV (9%) on average, for a reason that we haven't traced. From each method's conduction edge, 27 two-electron levels of added O, and of N, F or Cl in an O's place, lay on average 0.60 eV higher in r²SCAN than in the RPA with G₀W₀'s edge, and 0.42 higher in HSE06 (20 and 14% of G₀W₀'s gap). DD-PBE0's and HISS's differed from the RPA's by 2 and 4% of it (root mean squares). No energy or level of this defect in an amorphous film was compared with a measurement, so those and their trends with composition are unchecked. In crystals, the enthalpies of making ZnCl₂, GaCl₃ and InCl₃ from their metals' oxides and Cl₂, with O₂ given off, were compared with measured ones, at 298 K and with r²SCAN's harmonic modes. HSE06's were 0.06 eV off for each Cl (a root mean square; 25% of these small enthalpies), within our bar of 0.2 eV, r²SCAN's 28%, DD-PBE0's 24% and HISS's 9%. HSE06's changes between metals were off by 12% of the measured changes, within our bar of 50%. None has dispersion, which would lower these open crystals, so errors may cancel there. HSE06's gap of amorphous InGaZnO₄ is 21% under measured ones, and DD-PBE0's and HISS's are 8 to 9% over."], "members": [{"member": "In:Ga:Zn = 2:0:1, cooled at 30 K/ps", "note": "Over 8 of 8 sites, with a standard error of about 0.16. At 2 of the 8 sites r²SCAN found no trap for further electrons at the defect. Hops were searched at 8 sites, which lets a form settle lower.", "r²SCAN": 0.63, "HSE06": 0.87, "DD-PBE0": 1.16, "HISS": 1.26, "HSE06, relaxed": 0.91}, {"member": "In:Ga:Zn = 5:1:3, cooled at 10 K/ps", "note": "Over 6 of 6 sites, with a standard error of about 0.36. At 3 of the 6 sites r²SCAN found no trap for further electrons at the defect. Hops were searched at 6 sites, which lets a form settle lower.", "r²SCAN": 1.07, "HSE06": 1.31, "DD-PBE0": 1.62, "HISS": 1.71, "HSE06, relaxed": 1.35}, {"member": "In:Ga:Zn = 4:2:3, cooled at 10 K/ps", "note": "Over 6 of 6 sites, with a standard error of about 0.26. Hops were searched at 5 sites, which lets a form settle lower.", "r²SCAN": 1.37, "HSE06": 1.63, "DD-PBE0": 1.97, "HISS": 1.99, "HSE06, relaxed": 1.67}, {"member": "In:Ga:Zn = 1:1:1, cooled at 10 K/ps", "note": "Over 15 of 16 sites, with a standard error of about 0.16. Hops were searched at 16 sites, which lets a form settle lower.", "r²SCAN": 1.41, "HSE06": 1.71, "DD-PBE0": 2.08, "HISS": 2.09, "HSE06, relaxed": 1.74}, {"member": "In:Ga:Zn = 1:3:2, cooled at 10 K/ps", "note": "Over 8 of 8 sites, with a standard error of about 0.14. Hops were searched at 8 sites, which lets a form settle lower.", "r²SCAN": 2.05, "HSE06": 2.46, "DD-PBE0": 2.92, "HISS": 2.97, "HSE06, relaxed": 2.48}, {"member": "In:Ga:Zn = 0:2:1, cooled at 10 K/ps", "note": "Over 8 of 8 sites, with a standard error of about 0.20. Hops were searched at 8 sites, which lets a form settle lower.", "r²SCAN": 2.17, "HSE06": 2.58, "DD-PBE0": 3.11, "HISS": 3.04, "HSE06, relaxed": 2.61}], "agreement": {"margin": 0.5, "all methods": {"on_each_member's_sign": {"agree": 6, "disagree": 0}, "on_each_pair's_order": {"agree": 10, "disagree": 0, "too_close_to_tell": 5}}, "HSE06 against r²SCAN": {"on_each_member's_sign": {"agree": 6, "disagree": 0}, "on_each_pair's_order": {"agree": 10, "disagree": 0, "too_close_to_tell": 5}, "mean_difference": 0.31, "mean_absolute_difference_as_percent_of_the_mean_size": 21.4, "mean_absolute_difference_in_changes_between_members_as_percent_of_their_mean_size": 13.1}, "DD-PBE0 against r²SCAN": {"on_each_member's_sign": {"agree": 6, "disagree": 0}, "on_each_pair's_order": {"agree": 10, "disagree": 0, "too_close_to_tell": 5}, "mean_difference": 0.693, "mean_absolute_difference_as_percent_of_the_mean_size": 47.8, "mean_absolute_difference_in_changes_between_members_as_percent_of_their_mean_size": 28.8}, "HISS against r²SCAN": {"on_each_member's_sign": {"agree": 6, "disagree": 0}, "on_each_pair's_order": {"agree": 10, "disagree": 0, "too_close_to_tell": 5}, "mean_difference": 0.727, "mean_absolute_difference_as_percent_of_the_mean_size": 50.1, "mean_absolute_difference_in_changes_between_members_as_percent_of_their_mean_size": 21.2}, "HSE06, relaxed against r²SCAN": {"on_each_member's_sign": {"agree": 6, "disagree": 0}, "on_each_pair's_order": {"agree": 10, "disagree": 0, "too_close_to_tell": 5}, "mean_difference": 0.343, "mean_absolute_difference_as_percent_of_the_mean_size": 23.7, "mean_absolute_difference_in_changes_between_members_as_percent_of_their_mean_size": 12.0}}}, {"quantity": "the mean over sites of the Fermi level at which the ion at charge +1 would take two electrons and part into a neutral vacancy and a distant ion, from the conduction edge, in eV"}, {"quantity": "the mean over sites of the energy of filling the same site's vacancy from ½Cl₂, from charge 0 to +1, with electrons at the conduction edge, in eV"}, {"quantity": "the mean over sites of the energy of filling the same site's vacancy from ½Cl₂, from charge +2 to +1, with electrons at the conduction edge, in eV"}, {"quantity": "the mean over sites of the level (+1/−1) from the conduction edge, in eV"}, {"quantity": "the mean over sites of the formation energy at charge −1, in eV", "methods_and_checks": ["Plane-wave PAW DFT in our DFT code, in periodic amorphous cells of about 72 metal atoms that a learned potential quenched and r²SCAN relaxed. r²SCAN found the structures, and the hybrids are single points there. DD-PBE0 has 1/ε∞ of exact exchange, and HISS is a double range-separated hybrid. Each site is an O that was chosen at random, apart from its cell's others. \"HSE06, relaxed\" is no single point, but has each structure converged again in HSE06. At each charge DFT relaxed starting structures about the site. Where a first round of those gave a form of the wanted sort, with an even number of electrons, a learned potential proposed more. The lowest form of that sort was taken, which needn't be the lowest in the cell. Where hops were searched, it then settled, step by step, into any lower minimum that it reaches with its charge kept, either over less than 0.2 eV or, if that minimum is no hop away, by a way no higher than its lowest hop. The film wasn't annealed about it. At +1 it's the ion Cl⁻ at the chosen O's site, or within 2.5 Å of it. At −1, r²SCAN searched for a form that traps two further electrons on metals, of which one lies within 4.2 Å of that site or of the ion. Where there is none, or the level (+1/−1) lies over the conduction edge, it's a shallow donor as far as this search shows, and any such trap is at most metastable. Its starts had the ion at or beside its site, so that form and level are for an ion that has had no time to diffuse away. Parting into a neutral vacancy and a distant ion is often lower, and is estimated apart, where both were calculated. That adds the vacancy's formation energy to that of the added ion that is its cell's lowest in r²SCAN, with no interaction or barrier. Charge 0 wasn't searched, since all three traps of one electron that we tested gave it to the band in a larger cell. A formation energy has the Fermi level at the same method's conduction edge, counts Cl from ½Cl₂ and O from ½O₂ at rest, and has Kumagai and Oba's correction for a charge's images. A level (q/q′) is the Fermi level at which those charges' lowest forms tie. Unless they say otherwise, levels are counted from the same method's conduction edge in the perfect cell, with its atoms at rest, so a positive one is in the band. The valence edge is that cell's highest filled level, and a level under it means that the holes would rather be in the band. Two charges' forms may lie at different places, and what is calculated from both then includes the energy of that move. A site that has no such form, as one that traps nothing, has no value. Two sites that lead to one form count once. The methods share their sites, so they can agree on a difference that is only the sites' scatter. At 30 sites of ten such defects in three compositions, r²SCAN's search was repeated with up to twice the starts and other random shakes. Of their 55 forms, 51 kept their energy within 0.05 eV. The other four differed by 0.3 to 0.5 eV (20 to 35% of r²SCAN's mean gap), two each way, so a search can miss a lower form. The two that fell were among the five traps beside F or Cl, so the level (+1/−1) may well be too high, there by 0.15 eV. In cells four times as large, relaxed again in r²SCAN at the lower cutoff and with no new search, 55 formation energies moved by 0.13 eV, and 39 levels by 0.12 (root mean squares; both about 9% of that gap). Those of charged added O, of two holes and of two trapped electrons moved by up to 0.5. At the same structures, 16 r²SCAN levels differed in VASP by 0.04 eV, and 47 formation energies by 0.08 (root mean squares; 3 and 6% of that gap). At 15 sites this defect's formation energy at +1 was higher there, by 0.13 eV (9%) on average, for a reason that we haven't traced. From each method's conduction edge, 27 two-electron levels of added O, and of N, F or Cl in an O's place, lay on average 0.60 eV higher in r²SCAN than in the RPA with G₀W₀'s edge, and 0.42 higher in HSE06 (20 and 14% of G₀W₀'s gap). DD-PBE0's and HISS's differed from the RPA's by 2 and 4% of it (root mean squares). No energy or level of this defect in an amorphous film was compared with a measurement, so those and their trends with composition are unchecked. In crystals, the enthalpies of making ZnCl₂, GaCl₃ and InCl₃ from their metals' oxides and Cl₂, with O₂ given off, were compared with measured ones, at 298 K and with r²SCAN's harmonic modes. HSE06's were 0.06 eV off for each Cl (a root mean square; 25% of these small enthalpies), within our bar of 0.2 eV, r²SCAN's 28%, DD-PBE0's 24% and HISS's 9%. HSE06's changes between metals were off by 12% of the measured changes, within our bar of 50%. None has dispersion, which would lower these open crystals, so errors may cancel there. HSE06's gap of amorphous InGaZnO₄ is 21% under measured ones, and DD-PBE0's and HISS's are 8 to 9% over."], "members": [{"member": "In:Ga:Zn = 2:0:1, cooled at 30 K/ps", "note": "Over 6 of 8 sites, with a standard error of about 0.31. Those that have it needn't be typical. At 2 of the 8 sites r²SCAN found no trap for further electrons at the defect. At 6 of the 6 the trap is shallow in r²SCAN, and a larger cell may not hold it. Hops were searched at 8 sites, which lets a form settle lower.", "r²SCAN": 3.1, "HSE06": 3.02, "DD-PBE0": 2.73, "HISS": 2.81, "HSE06, relaxed": 2.98}, {"member": "In:Ga:Zn = 4:2:3, cooled at 10 K/ps", "note": "Over 6 of 6 sites, with a standard error of about 0.32. At 6 of the 6 the trap is shallow in r²SCAN, and a larger cell may not hold it. Hops were searched at 5 sites, which lets a form settle lower.", "r²SCAN": 3.57, "HSE06": 3.46, "DD-PBE0": 3.1, "HISS": 3.29, "HSE06, relaxed": 3.41}, {"member": "In:Ga:Zn = 1:1:1, cooled at 10 K/ps", "note": "Over 14 of 16 sites, with a standard error of about 0.17. At 8 of the 14 the trap is shallow in r²SCAN, and a larger cell may not hold it. Hops were searched at 16 sites, which lets a form settle lower.", "r²SCAN": 3.23, "HSE06": 3.18, "DD-PBE0": 2.79, "HISS": 3.05, "HSE06, relaxed": 3.13}, {"member": "In:Ga:Zn = 1:3:2, cooled at 10 K/ps", "note": "Over 8 of 8 sites, with a standard error of about 0.18. At 2 of the 8 the trap is shallow in r²SCAN, and a larger cell may not hold it. Hops were searched at 8 sites, which lets a form settle lower.", "r²SCAN": 2.9, "HSE06": 2.85, "DD-PBE0": 2.41, "HISS": 2.78, "HSE06, relaxed": 2.81}, {"member": "In:Ga:Zn = 0:2:1, cooled at 10 K/ps", "note": "Over 7 of 8 sites, with a standard error of about 0.19. At 1 of the 7 the trap is shallow in r²SCAN, and a larger cell may not hold it. Hops were searched at 8 sites, which lets a form settle lower.", "r²SCAN": 2.98, "HSE06": 2.9, "DD-PBE0": 2.39, "HISS": 2.81, "HSE06, relaxed": 2.88}], "agreement": {"margin": 0.45, "all methods": {"on_each_member's_sign": {"agree": 5, "disagree": 0}, "on_each_pair's_order": {"agree": 2, "disagree": 0, "too_close_to_tell": 8}}, "HSE06 against r²SCAN": {"on_each_member's_sign": {"agree": 5, "disagree": 0}, "on_each_pair's_order": {"agree": 2, "disagree": 0, "too_close_to_tell": 8}, "mean_difference": -0.074, "mean_absolute_difference_as_percent_of_the_mean_size": 2.3, "mean_absolute_difference_in_changes_between_members_as_percent_of_their_mean_size": null}, "DD-PBE0 against r²SCAN": {"on_each_member's_sign": {"agree": 5, "disagree": 0}, "on_each_pair's_order": {"agree": 2, "disagree": 0, "too_close_to_tell": 8}, "mean_difference": -0.472, "mean_absolute_difference_as_percent_of_the_mean_size": 15.0, "mean_absolute_difference_in_changes_between_members_as_percent_of_their_mean_size": null}, "HISS against r²SCAN": {"on_each_member's_sign": {"agree": 5, "disagree": 0}, "on_each_pair's_order": {"agree": 3, "disagree": 0, "too_close_to_tell": 7}, "mean_difference": -0.208, "mean_absolute_difference_as_percent_of_the_mean_size": 6.6, "mean_absolute_difference_in_changes_between_members_as_percent_of_their_mean_size": null}, "HSE06, relaxed against r²SCAN": {"on_each_member's_sign": {"agree": 5, "disagree": 0}, "on_each_pair's_order": {"agree": 2, "disagree": 0, "too_close_to_tell": 8}, "mean_difference": -0.114, "mean_absolute_difference_as_percent_of_the_mean_size": 3.6, "mean_absolute_difference_in_changes_between_members_as_percent_of_their_mean_size": null}}}]}